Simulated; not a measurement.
{"formula": "TiPdSn", "space_group": "F-43m", "property": "Raman spectrum", "method": {"name": "harmonic modes at Γ, from force constants, Born charges and Raman tensors by perturbation theory in r²SCAN, with Placzek's formula for a powder's areas at 532 nm and 300 K, off resonance", "program": "The DFT code, with our own scripts for the modes, their symmetries and their areas", "known_error": "In our tests on 40 insulators, half of 110 measured Raman lines were met within 1.4%, and nine in ten within 7%; the line of largest area was the one that is measured strongest in 8 of 10 crystals (whose spectra we took from memory), and no efficiency was set against a measured one."}, "notes": ["Strongest means of largest area. Widths aren't calculated, and a narrow line may stand taller.", "Stability away from Γ wasn't calculated.", "The values leave out spin–orbit coupling.", "The remaining notes are on the crystal's structure and ground state.", "In an intermetallic compound, boride, carbide or silicide of a transition metal, the gap in r²SCAN can be too wide as well as too narrow."], "caution": "Some of these results are doubtful; see the notes after them.", "values": {"lines_allowed_by_symmetry": 2, "strongest_line_cm-1": 218, "strongest_line_percent_of_area": 71, "strongest_line_efficiency_1e-9_per_cm_per_sr": 18000, "total_efficiency_1e-9_per_cm_per_sr": 25000, "lines": [{"frequency_cm-1": 191, "symmetry": "T2", "area_percent_of_strongest": 40, "kinetic_energy_and_motion": "Sn 56%, Pd 29%"}, {"frequency_cm-1": 218, "symmetry": "T2", "area_percent_of_strongest": 100, "kinetic_energy_and_motion": "Ti 68%, Pd 32%"}], "optical_modes_by_where_symmetry_allows_them": {"Raman and infrared": "2T2"}, "mean_electronic_permittivity": 21.7}, "structure": {"cell": {"a": 6.17}, "sites": [["Ti", "4a", 0, 0, 0], ["Pd", "4c", 0.25, 0.25, 0.25], ["Sn", "4b", 0.5, 0.5, 0.5]], "relaxed_in": "r²SCAN", "starting_structure": "a calculated one from the Materials Project"}, "ground_state": {"method": "r²SCAN", "program": "dft", "energy_above_hull_meV_per_atom": 0, "magnetic_order": "none"}, "notes_on_the_results": {"notes": ["With a least direct gap of only 1.29 eV in r²SCAN, the Raman strengths are rough, and in our test a gap of 1.2 eV gave ZnO the wrong strongest line. They grow fast as a gap narrows, so any error in the gap shows in them, and a laser of 2.33 eV that is near the real gap, or above it, gives other strengths, by resonance.", "Polar modes are given at their transverse frequencies, with only the Raman area that is scattered within about 15 cm⁻¹ of those. Their longitudinal and oblique waves scatter at other frequencies, up to 243 cm⁻¹, and are left out of the lines, the total and the shares."]}, "run_times": {"this_property": ["r²SCAN DFPT Γ-point phonons, permittivity and Born charges with their ground state (3 atoms, 7×7×7 k-mesh, further k-points of its own for the field's response): 11 s on 4 vCPUs (Intel Xeon 6975P-C).", "r²SCAN DFPT Raman tensors and χ⁽²⁾ with their ground state (3 atoms, 6×6×6 k-mesh, 9×9×9 k-mesh for the density and further k-points of its own for the field's response): 25 s on 16 vCPUs (AMD EPYC).", "Together these used 7.4 vCPU-minutes."]}}